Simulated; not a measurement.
{"formula": "Y3RuRh2", "space_group": "P4/mmm", "property": "plasma frequency and Fermi velocity", "method": {"name": "r²SCAN", "program": "The DFT code and BoltzTraP2 26.3.1", "known_error": "In our tests on 28 metals, its plasma frequencies missed the measured ones by 13% in the median and were mostly too high, most of all in the magnets Fe and FeSn, at 1.7 and 2.6 times the measured."}, "notes": ["BoltzTraP2 interpolated the bands from 2730 irreducible k-points. The sums over the Fermi surface are at 300 K, without spin–orbit coupling. The plasma frequency is Drude's, unscreened. All electrons are taken to have one mean free path λ, which isn't calculated. Correlations that make electrons heavier are left out."], "values": {"plasma_frequency_eV": 5.03, "rms_fermi_velocity_1e5_m_per_s": 7.12, "resistivity_times_mean_free_path_1e-16_ohm_m2": 14.6, "lowest_plasma_frequency_eV": 4.93, "highest_plasma_frequency_eV": 5.23, "resistivity_times_mean_free_path_along_best_axis_1e-16_ohm_m2": 14.3, "resistivity_times_mean_free_path_along_worst_axis_1e-16_ohm_m2": 14.8}, "structure": {"cell": {"a": 3.41, "c": 10.202}, "sites": [["Y", "1a", 0, 0, 0], ["Y", "2g", 0, 0, 0.3365], ["Ru", "1d", 0.5, 0.5, 0.5], ["Rh", "2h", 0.5, 0.5, 0.1647]], "relaxed_in": "r²SCAN", "starting_structure": "a calculated one from the Alexandria database"}, "ground_state": {"method": "r²SCAN", "program": "dft", "energy_above_hull_meV_per_atom": 0, "magnetic_order": "none"}, "notes_on_the_results": {"notes": ["The plasma frequency is 4.93 eV in the ab plane and 5.23 along c, with a root mean square of 5.03. On their own k-mesh, these sums have 0.38 states per eV and atom at the Fermi level.", "The resistivity times λ is 14.8 × 10⁻¹⁶ Ω m² in the ab plane and 14.3 along c, with a harmonic mean of 14.6."]}, "run_times": {"this_property": ["r²SCAN single point with band energies, 2 runs (6 atoms, 384 k-points): 10 s (bands at 72 k-points) and 12 s (bands at 180 k-points) on 4 vCPUs (AMD EPYC).", "r²SCAN single point with band energies, 8 runs (6 atoms, 384 k-points): from 7 s (bands at 320 k-points) to 17 s (bands at 1,365 k-points) on 16 vCPUs (AMD EPYC), summing to 80 s.", "BoltzTraP2, band interpolation and Boltzmann transport, 5 runs (6 atoms, 8 bands): from 10 s (180 irreducible k-points) to 78 s (2,730 irreducible k-points) on 4 vCPUs (AMD EPYC), summing to 2.2 min.", "Together these used 32 vCPU-minutes."]}}